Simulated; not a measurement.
{"formula": "KFe(CO3)2", "space_group": "R-3", "property": "magnetocrystalline anisotropy and orbital moments", "method": {"name": "r²SCAN with spin–orbit coupling, in the projected form, by second variation", "program": "dft", "known_error": "On insulators with first-row d³ or high-spin d⁵ ions in our tests, it missed the measured anisotropy by up to 0.35 meV per magnetic atom. On eight of those in the DFT code, second variation missed by up to 0.13 meV, which was half of that crystal's measured value, and gave the wrong sign for one with a tiny anisotropy. r²SCAN has no unique form for spins that can tilt. On 60 random magnets with small cells, in the DFT code but with older PAW data and coarser k-meshes, the spin–orbit part in its multicollinear form, which we trust less, differed from the projected form's by a median of 21%, and had the other sign for 6. In the projected form, second variation came within 10% of self-consistent runs for 56 of the 58 of those that had both."}, "notes": ["These values belong to the calculated collinear order, which may well not be the real one, and another order would have others.", "The anisotropy is for 0 K, and includes the dipolar energy. We haven't tested the orbital moments against measurements.", "The remaining notes are on the crystal's structure and ground state.", "A non-collinear magnetic order, of which none was calculated, may be lower.", "In our tests on oxides, the gap in r²SCAN with a U missed measured ones by 0.5 eV on average, and was about as often too wide as too narrow.", "r²SCAN+U can choose the wrong magnetic order, or give one to a crystal that really has none."], "caution": "Some of these results are doubtful; see the notes after them.", "structure": {"cell": {"a": 4.845, "c": 18.02}, "sites": [["K", "3a", 0, 0, 0], ["Fe", "3b", 0, 0, 0.5], ["C", "6c", 0, 0, 0.2294], ["O", "18f", 0.0455, 0.4331, 0.8979]], "relaxed_in": "r²SCAN+U (U = 2.5 eV on Fe)", "starting_structure": "a calculated one from the Alexandria database"}, "values": {"anisotropy_constant_MJ_per_m3": 0.024, "anisotropy_energy_meV_per_magnetic_atom": 0.018, "easy_axis": "[0.62 1 −0.95]", "hard_axis": "[1 0.49 0.03]", "direction_is_clear_of_the_known_error": false, "orbital_moments_μB": {"spins along [0.62 1 −0.95]": {"Fe": 0.016}, "spins along [−0.01 1 0.05]": {"Fe": 0.015}}}, "ground_state": {"method": "r²SCAN+U", "program": "dft", "energy_above_hull_meV_per_atom": 0, "magnetic_order": "antiferromagnetic"}, "notes_on_the_results": {"notes": ["In the calculated order, spins are opposed in 2/3 of the Fe–Fe pairs at 4.84 Å and in 1/3 at 6.63 Å. The real crystal's pattern can be another.", "Spin–orbit coupling is added to the collinear state by second variation. In r²SCAN the spin moments within atomic spheres are Fe ±3.97, O ±0.06 μB. This calculation leaves out the U, so its moments and gap differ from the ground state's. Without spin–orbit coupling, and on a rough k-mesh, the gap is about 1.8 eV.", "The easiest direction comes out as [0.62 1 −0.95]. Spins along [−0.01 1 0.05] cost 0.0183 meV per magnetic atom more, and along [1 0.49 0.03], the hardest, 0.0805. The barrier between the first two is K = 0.0240 MJ/m³. K is less than semilocal functionals usually miss by in an insulator, so which direction is easier isn't settled. The order has less symmetry than the crystal, and this is for the domain whose spins are reversed by the shortest step along [110] and kept by that along b.", "In meV per magnetic atom, the energy along [−0.01 1 0.05] less that along [0.62 1 −0.95] is made of +0.0256 from spin–orbit coupling in second variation and −0.0074 from the dipolar fields between the atoms (without a sample's shape). Half the change in each element's spin–orbit energy is K −0.0001, Fe +0.0181, C +0.0006, O +0.0061. That splits what two elements cause together equally between them, and would add up to the first part if second order were exact.", "Orbital moments are means over a site's atoms, projected on orthogonalised (Löwdin) atomic orbitals, in second variation, and positive where parallel to the atom's spin.", "The dipolar part is summed over the spin density of the run without spin–orbit coupling. It leaves out each atom's field on itself, taking an atom to be all the points that lie nearest to it. With touching spheres as the atoms, it would be −0.0065 meV per magnetic atom, in place of −0.0074.", "In its projected form, r²SCAN sees the spin density only along the direction that is being tested, so a tilt of the spins away from that direction has no exchange field.", "The finest k-mesh has 384 points, with a smearing of 0.05 eV. The directions are compared by their free energies at that smearing. The PAW data and the cutoff, of 594 eV, are the defaults of the DFT code."]}, "run_times": {"this_property": ["r²SCAN single point (20 atoms, 48 k-points, spin-polarised): 21 s on 4 vCPUs (Intel Xeon).", "NumPy and SciPy, dipolar sum over the spin density: 10 s on 4 vCPUs (Intel Xeon).", "r²SCAN single point with force-theorem magnetic anisotropy, continued from the converged state, 2 runs (20 atoms, 48 k-points, spin-polarised): 73 s and 4.5 min (384-point k-mesh for the non-self-consistent bands) on 4 vCPUs (Intel Xeon).", "Together these used 25 vCPU-minutes."]}}